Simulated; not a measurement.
{"formula": "SrTaAsO6", "space_group": "P312", "property": "orbital make-up of the electronic states", "method": {"name": "r²SCAN, with Löwdin's projections of the states", "program": "our DFT code", "known_error": "In our tests on 61 crystals, our DFT code and VASP agreed within 0.05 eV on a centre and 1 point on a share nine times in ten, but another choice of orbitals often changes a share by 10 to 60% of itself, and typically moves a centre by 0.1 eV, or by 0.3 for an early metal's d and 0.7 for a metal's p."}, "notes": ["Our DFT code projects the states on free atoms' orbitals, made orthogonal by Löwdin's method, and our own script averages over energy, so counts and shares are approximate.", "A shell's centre is the mean energy of the middle 80% of its filled states, over all its element's atoms, and its marks are the means around their 10% and 90% points. Its count includes its share of the bonds, so a formally empty shell has one too.", "What a shell has below the lowest energy that is counted, as in the 2s bands of N, O and F, is left out, so its count can be short.", "Energies are from the valence-band top, and states are counted down to −12 eV, or −17 for As 4s. A shell may have gaps between its marks, so its centre is a mean and needn't be a level. Weight in a distant band can pull a mark far out, and the centre too.", "The shares of the highest filled and the lowest empty state are means over any states that are degenerate with them. Those within 0.3 eV can differ, since a flatter band nearby can outweigh that state.", "The rest of the states lies in shells that aren't named, such as most elements' outer s, or in no orbital, as between the atoms. Most metals' empty p shells aren't projected on, so their neighbours' counts and shares take in part of that weight.", "The empty d shell of Sr is projected on for the shares, and not for the counts.", "The d shell of Sr is wide enough to take in part of the neighbours' states, so its weight in the filled states can be too high.", "These states are calculated without spin–orbit coupling, which would split Ta 5d.", "The remaining notes are on the crystal's structure and ground state.", "In a wide-gap oxide of Ti, V, Nb, Ta, Mo or W, the gap in r²SCAN is typically 0 to 15% below the measured edge of absorption, by our tests."], "structure": {"cell": {"a": 5.128, "c": 5.345}, "sites": [["Sr", "1a", 0, 0, 0], ["Ta", "1d", "1/3", "2/3", 0.5], ["As", "1f", "2/3", "1/3", 0.5], ["O", "6l", 0.3939, 0.0208, 0.3023]], "relaxed_in": "r²SCAN", "starting_structure": "a calculated one from the Alexandria database"}, "values": {"filled_shells": {"Ta 5d": {"electrons_per_atom": 2.3, "centre_eV": -3.22, "lower_mark_eV": -5.2, "upper_mark_eV": -1.2}, "As 4s": {"electrons_per_atom": 0.6, "centre_eV": -8.5, "lower_mark_eV": -8.8, "upper_mark_eV": -7.1}, "As 4p": {"electrons_per_atom": 1.1, "centre_eV": -4.95, "lower_mark_eV": -5.3, "upper_mark_eV": -3.2}, "O 2p": {"electrons_per_atom": 5.0, "centre_eV": -1.96, "lower_mark_eV": -5.0, "upper_mark_eV": -0.3}}, "shares_within_0.3_eV_of_the_valence_band_top_percent": {"O 2p": 96, "Sr 4d": 1, "Ta 5d": 1, "the rest": 2}, "shares_within_0.3_eV_of_the_conduction_band_bottom_percent": {"Ta 5d": 47, "As 4s": 20, "O 2p": 19, "Sr 4d": 1, "the rest": 13}, "shares_of_the_highest_filled_state_percent": {"O 2p": 96, "Sr 4d": 1, "the rest": 2}, "shares_of_the_lowest_empty_state_percent": {"Ta 5d": 46, "As 4s": 20, "O 2p": 16, "Sr 4d": 1, "the rest": 17}}, "ground_state": {"method": "r²SCAN", "program": "our DFT code", "energy_above_hull_meV_per_atom": 71, "magnetic_order": "none"}, "run_times": {"this_property": ["Our DFT code, r²SCAN single point with density of states, 2 runs (9 atoms, 180 k-points, 1,859-point k-mesh for the density of states): 14 to 15 s each on 16 vCPUs (AMD EPYC).", "Of these, the runs added for the analysis of the shells (methods run: r²SCAN) used 3.7 vCPU-minutes.", "Of these, the runs added for the analysis of the band edges (methods run: r²SCAN) used 4.0 vCPU-minutes.", "A calculation may also rest on runs that weren't added for it."]}}